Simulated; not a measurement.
{"title": "Selective deposition: MoO₂Cl₂ [dichlorodioxomolybdenum] on a layer of the inhibitor BuSH [butanethiol] on bare amorphous HfO₂", "layer": {"each_molecule_binds_by": "BuSH → C₄H₉S* + H*", "molecules_in_the_full_cell": 1, "molecules_per_nm2": 0.8, "note": "The layer is taken as given here, whether or not it would form and last at a process's temperature."}, "notation": "A star marks what is bound to the surface, and an inhibitor's group is written as its formula in square brackets.", "series": [{"series": "Selective deposition: MoO₂Cl₂ [dichlorodioxomolybdenum] on a layer of BuSH [butanethiol] on each surface", "what_changes": "the surface"}, {"series": "Selective deposition: each precursor on a layer of BuSH [butanethiol] on bare amorphous HfO₂", "what_changes": "the precursor"}, {"series": "Selective deposition: MoO₂Cl₂ [dichlorodioxomolybdenum] on a layer of each inhibitor on bare amorphous HfO₂", "what_changes": "the inhibitor"}], "method": {"slab": "The slab was cut from a glass that the learned potential PET-MAD-S 1.6 quenched from the melt, and that r²SCAN+rVV10 relaxed to zero stress. Its lower part is held, and carries three split water molecules. That potential placed the water, and annealed the slab, and r²SCAN+rVV10 then chose among several forms. Learned potentials proposed the layer's packing. For this record DFT relaxed all but the 49 held atoms of the slab's 108 (Hf₂₈C₄H₁₆SO₅₉), in a periodic cell of 11.05 by 10.82 Å at 92° (1.19 nm²) that is 30 Å high.", "dft": "Plane-wave PAW DFT, with a cutoff of 540 eV (around which the plane waves fade out), the Γ point alone, Gaussian smearing of 0.01 eV and a dipole correction. Each gas is one molecule in a box, at the same cutoff. Structures were converged on r²SCAN+rVV10's own forces, to 0.05 eV/Å, or at worst 0.1, unless a doubt says otherwise, by our optimiser, in which a learned potential only chooses the next point. Each energy is then a single point with a search for lower electronic states, magnetic ones included. The values in HSE06-D3(BJ), optB88-vdW and rev-vdW-DF2 are such single points on r²SCAN+rVV10's structures, and not those methods' own minima or saddles.", "search": "The structures were proposed by the potential PET-MAD (PET-MAD-S 1.6, learned from r²SCAN without spin), with D3(BJ) added. For binding, the whole precursor was dropped on the layer from up to 32 starts, and the lowest were briefly annealed with the layer. A reaction's own start counts as bound too, unless the potential's way in to it has a hump that would hinder it. A lower start behind such a hump is noted, or listed as a reaction if it binds by over 1.8 eV. Each search's energies count from the lowest, in DFT, of a few forms of the layer alone, among them any lower one that it had itself made. These reactions were searched, unless a note says otherwise: the sort that is fastest on the clean face and up to two others, at the roomiest places that the layer leaves, and the likeliest of a few sorts of attack on the inhibitor. For each, the precursor was lowered into the layer from up to 32 starts, held with its bonds half made, and annealed. The lowest structures were climbed to saddles, or scanned along those bonds. Where the top was low, the precursor was also drawn back out by stages, to look for a higher point on its way in. DFT then converged the best path's top and its products, but didn't follow the path between them. A saddle has a negative curvature in DFT along the reacting bonds, and may have soft unstable motions besides. Where none was reached, the top is a structure that springs held, without the springs' energy, which can lie above or below the true saddle. Where the way in has a top too, the values are for the one whose free energy at 500 K is estimated to be higher, and each rate takes whichever is higher by its own method and temperature. A second learned potential also annealed some of the best structures, and its structure is used where DFT found that clearly lower. A lower pose or path, or another reaction altogether, may exist.", "states": "All of these are r²SCAN+rVV10's, unless a key names another method. An atom's number is its place in the cell, and a bonded neighbour is any atom within about 1.3 times the sum of the covalent radii, which at a saddle can be a mere contact. Energies count from the surface before the step, with any arriving gas far away. A slab's gap and edges are those of the whole thin slab at its k-points, surface states and underside included, so they aren't the material's own. The dipole is the whole cell's, and is positive where its positive end is on top. The room above a site is the mean distance to the inhibitors' nearest heavy atom from points 1.5, 3 and 4.5 Å above it, each counted up to 6 Å. Positions are those of the precursor and the atoms that hold it, with the vacuum along +z.", "rates": "Rates are by transition-state theory, from each named method's energies on r²SCAN+rVV10's structures, with a value for each temperature. The spread is the range of the methods' logarithms. rev-vdW-DF2 and optB88-vdW are close kin, so their agreement shows little. Gases are ideal, with their translation, rigid rotation, symmetry number and spin. Calculated vibrations are r²SCAN+rVV10's harmonic ones, of the whole molecule and of the surface's light atoms that it engages. A small imaginary one counts as real, and any under 50 cm⁻¹ is raised to that. Vibrations from the clean face are r²SCAN+rVV10's harmonic ones for the same sort of state without the inhibitor, so they leave out any entropy that crowding takes. Estimated vibrations come from a rule of ours, which turns a gas's rigid motions into soft vibrations and is fitted to calculated ones, so their prefactors are only typical ones. On 919 calculated states, most of them outside that fit, it misses the free energy's thermal part by 12% on average (about 13-fold in a rate at 280 °C), and by far more with bulky ligands, so it's shifted to match a like calculated state where there is one. Every site is taken to cover 0.2 nm², to match the calculated one, to ignore its neighbours and to trap each molecule that strikes it while it's empty. Desorption follows from that by detailed balance. “At once” marks a constant over kT/h, about 10¹³ s⁻¹, where this theory fails and no spread is given. A reaction's rate is how fast an unreacted site is converted for good, if that were its only reaction. A product can fall back until its by-product leaves, or until a further step uses it up, which is assumed to take a second. Only the time that a site spends unreacted is counted, so a rate can exceed that step's. The rate includes the wait for a molecule, so it can't exceed the collisions, and methods that all reach that limit may still differ on the barrier. Tunnelling, other conformers and a weakly bound molecule's free gliding are left out, so the spread isn't the whole error. These are single steps on an ideal face, and not rates of growth."}, "known_errors": ["This method's transition states missed our check against measurements: r²SCAN+rVV10 put 18 of 19, mostly of small molecules on silicon and metals, lower against the gas than experiments do, and was off by 0.38 eV on average (76% of their mean size, or 3.7 decades in a rate at 250 °C), and rev-vdW-DF2 by 0.30 eV (59%). A second check judged r²SCAN+rVV10's mean errors by pass marks that we fixed beforehand. Its measurements are mostly of small molecules, and its desorptions mostly of weakly bound ones, near 200 K. The 55 free-energy barriers to desorption from metals were 22% off, mostly too high, which passes, but is no better than guessing one value for all (rev-vdW-DF2 was 30% off, mostly too low, and misses). Without Au and Ag r²SCAN+rVV10's error is 32%, which would miss. The 31 on bare oxides and graphite were 18% off, which passes (rev-vdW-DF2 was 29% off, and misses). The 20 prefactors of desorption were 1.5 decades off, mostly too high, which only just passes, but is no better than guessing one value for all. The 16 free-energy barriers to a first reaction on metals were 26% off, mostly too low, which misses (rev-vdW-DF2 was 26% off, mostly too low, and misses). The 14 free-energy barriers to a layer's decomposition on metals were 51% off, mostly too high, which misses, and is no better than guessing one value for all (rev-vdW-DF2 was 50% off, and misses). The worst was four times too high, in a perfect layer that left its fragments no free site, and 3 more layers gave no value. The 10 chances that a precursor reacts at a collision were 4.2 decades off, too high in 8, which misses, and is no better than guessing one value for all (rev-vdW-DF2 was 4.0 decades off, too high in 8, and misses). About half of those references are our estimates from the dose that saturates a face, whereas the calculation is for its best site. The 12 chances that H₂ or CH₄ reacts at a collision with a metal were 1.6 decades off, too high in 12, which passes (rev-vdW-DF2 was 1.0 decades off, too high in 10, and passes). The 43 full layers' densities were 27% off, which misses. On metals the outcome was right for 42 of 43 molecules that react on heating, and 18 of 27 that leave whole, which misses. Another 5 of its slowest cases hadn't ended. No rate was checked for a precursor of Mo, Ru or Hf, on a native oxide, or for any precursor on a layer.", "The layer is one packing in a small periodic cell, on an ideal slab, and a missing molecule repeats in every cell. A real layer has a range of gaps, and boundaries and dirt, and can spread aside to make room. A co-reactant can also change it, as by hydrolysing a silane's remaining ligands. So these numbers don't say whether a real film grows. No barrier in a layer has been checked against a measurement.", "Forty cases on layers were searched again, from another seed and with twice the effort. In r²SCAN+rVV10, 76 bound states moved by 0.06 eV on average (5% of the binding), and three were lower by 0.2 to 0.9 eV. 126 reactions' tops moved by 0.15 eV (13% of their mean distance from the gas's level): 12 were lower by 0.2 to 1.3 eV, and 14 higher by 0.2 to 1.0. So the fastest rate at 250 °C moved over a hundredfold on 17 of 75 faces. Both searches share their potentials and their rules for sites, and can miss the same path.", "Outside the rates, energies are electronic ones, extrapolated to no smearing, with no zero-point, thermal or entropy terms and no spin–orbit coupling. They hold for this slab and coverage, and the slab's size wasn't varied for this case.", "These are calculated steps on ideal slabs, and no forecast of whether or where a film grows, even where the methods agree. A rule that we built on such steps called 22 of 50 published cases of selective deposition rightly (44%), where always saying “no selectivity” gets 25."], "doubts": ["This is one patch of 1.2 nm² of one glass, whose sites differ from each other and from other patches'."], "on_the_full_layer": {"the_layer_alone": {"room_above_the_roomiest_site_Å": 5.4, "gap_eV": {"r²SCAN+rVV10": 3.32, "HSE06-D3(BJ)": 4.17}, "band_edges_from_the_vacuum_eV": {"r²SCAN+rVV10": {"highest_filled": -5.82, "lowest_empty": -2.5}, "HSE06-D3(BJ)": {"highest_filled": -6.29, "lowest_empty": -2.13}}, "dipole_e_Å": -0.25}, "binding": {"value": {"quantity": "adsorption energy of the whole precursor, which is negative where it binds", "eV": {"r²SCAN+rVV10": -2.51, "HSE06-D3(BJ)": -2.63, "optB88-vdW": -2.28, "rev-vdW-DF2": -2.09}, "agreement": "The slab's 4 methods with dispersion agree on the sign, and span 0.54 eV, or 22% of r²SCAN+rVV10's value."}, "held_by": "bonding of its Mo to the face's O, bonding of its O to the face's Hf and bonding of its Cl to the face's Hf", "shortest_distances_Å": {"its Cl to the face's Hf": 2.77, "its O to the face's Hf": 2.13, "its Mo to the face's O": 1.95}, "height_of_its_Mo_above_the_undisturbed_layer's_highest_heavy_atom_Å": -0.5, "bader_charge_of_the_bound_molecule_e": -0.2}, "reactions": [{"sort": "scission of its Mo–Cl bond", "equation": "MoO₂Cl₂ → MoO₂Cl* + Cl*", "outcome": "DFT converged a saddle, which in the learned potential leads from the whole precursor to the products. On the way in between the inhibitors, the potential found no hump that lay above both its own top of the reaction and a level 1.1 eV under the gas.", "doubts": ["Some of these results are doubtful; see the notes after them."], "values": [{"quantity": "energy of the saddle, from the layer and the gas apart", "eV": {"r²SCAN+rVV10": -1.42, "HSE06-D3(BJ)": -1.54, "optB88-vdW": -1.27, "rev-vdW-DF2": -1.1}, "agreement": "The slab's 4 methods with dispersion agree on the sign, and span 0.44 eV, or 31% of r²SCAN+rVV10's value."}, {"quantity": "barrier, from the bound precursor to the saddle", "eV": {"r²SCAN+rVV10": 1.09, "HSE06-D3(BJ)": 1.1, "optB88-vdW": 1.01, "rev-vdW-DF2": 0.99}, "agreement": "The slab's 4 methods with dispersion span 0.11 eV, or 10% of r²SCAN+rVV10's value."}, {"quantity": "reaction energy with all the products on the surface, from the layer and the gas apart", "eV": {"r²SCAN+rVV10": -2.4, "HSE06-D3(BJ)": -2.6, "optB88-vdW": -2.29, "rev-vdW-DF2": -2.06}, "agreement": "The slab's 4 methods with dispersion agree on the sign, and span 0.54 eV, or 22% of r²SCAN+rVV10's value."}], "states": [{"state": "the reaction's top", "energy_eV": -1.42, "lengths_Å": {"Mo109–O72": 2.03, "Cl113–Hf55": 3.09, "Mo109–Cl113": 2.38, "O72–Hf55": 2.1}, "height_of_its_Mo_above_the_undisturbed_layer's_highest_heavy_atom_Å": 0.0, "bonded_neighbours_Å": {"Hf55": "O70 1.99, O81 2.01, O72 2.10, O66 2.14, O44 2.19, O51 2.20, Cl113 3.09", "O72": "Mo109 2.03, Hf55 2.10, Hf74 2.14", "Mo109": "O110 1.68, O111 1.74, O72 2.03, Cl112 2.28, Cl113 2.38", "Cl113": "Mo109 2.38, Hf55 3.09"}, "bader_charges_e": {"Hf55": 2.69, "O72": -1.29, "Mo109": 2.57, "Cl113": -0.58}, "gap_eV": {"r²SCAN+rVV10": 1.03, "HSE06-D3(BJ)": 1.82}, "dipole_e_Å": -0.59}, {"state": "the products on the surface", "energy_eV": -2.4, "lengths_Å": {"Mo109–O72": 1.77, "Cl113–Hf55": 2.51, "Mo109–Cl113": 3.86, "O72–Hf55": 4.36}, "height_of_its_Mo_above_the_undisturbed_layer's_highest_heavy_atom_Å": -0.3, "other_changes_among_the_surface's_own_bonds": "O72–Hf79 formed, and Hf24–O51 and O72–Hf74 parted", "bonded_neighbours_Å": {"Hf55": "O70 1.99, O81 2.04, O51 2.09, O44 2.13, O66 2.13, Cl113 2.51", "O72": "Mo109 1.77, Hf79 2.14", "Mo109": "O110 1.68, O111 1.76, O72 1.77, Cl112 2.25", "Cl113": "Hf55 2.51, Hf74 2.81"}, "bader_charges_e": {"Hf55": 2.64, "O72": -1.06, "Mo109": 2.61, "Cl113": -0.69}, "gap_eV": {"r²SCAN+rVV10": 2.14, "HSE06-D3(BJ)": 2.91}, "dipole_e_Å": -0.55}], "positions_Å": {"the reaction's top": "O44 5.75 4.43 13.67; O51 3.82 2.93 14.59; Hf55 5.13 4.25 15.76; O66 6.29 2.51 15.29; O70 6.19 5.86 16.23; O72 4.30 2.90 17.14; Hf74 4.98 1.05 16.32; O81 3.45 5.30 15.42; Mo109 4.64 2.52 19.11; O110 3.08 2.93 19.56; O111 4.78 0.87 18.56; Cl112 5.63 2.38 21.16; Cl113 6.43 4.00 18.56"}, "notes_on_the_results": {"doubts": ["Its saddle is so flat that the precursor's and the reacting atoms' vibrations show no unstable mode, so it may be only a shoulder."]}}, {"sort": "an attack at the S that anchors the inhibitor, with a ligand going to the face's Hf", "equation": "[C₄H₉S]* + MoO₂Cl₂ → Cl* + [C₄H₉S]MoO₂Cl"}], "rates": {"celsius": [250, 400, 550], "gas_pressure_Pa": 10, "log10_collisions_with_a_site_per_second": [4.2, 4.2, 4.1], "the_whole_molecule": {"vibrations": "estimated", "entropy_of_adsorption_J_per_mol_K_at_400_C_and_1_bar": -205, "desorption": {"log10_prefactor_per_second_at_400_C": 18.6, "arrhenius_activation_energy_eV_at_400_C": {"r²SCAN+rVV10": 2.44, "rev-vdW-DF2": 2.01, "optB88-vdW": 2.2, "HSE06-D3(BJ)": 2.55}, "log10_rate_constant_per_second": {"r²SCAN+rVV10": [-4.8, 0.4, 3.7], "rev-vdW-DF2": [-0.7, 3.6, 6.3], "optB88-vdW": [-2.6, 2.2, 5.1], "HSE06-D3(BJ)": [-6.0, -0.5, 3.0], "spread": [5.3, 4.1, 3.3]}}, "log10_share_of_sites_taken_if_it_did_not_react": {"r²SCAN+rVV10": [0.0, 0.0, -0.1], "rev-vdW-DF2": [0.0, -0.1, -2.2], "optB88-vdW": [0.0, 0.0, -1.1], "HSE06-D3(BJ)": [0.0, 0.0, 0.0], "spread": [0.0, 0.1, 2.2]}}, "reactions": [{"equation": "MoO₂Cl₂ → MoO₂Cl* + Cl*", "note": "By r²SCAN+rVV10 at 250 °C its product mostly falls back, so its rate rests on the assumed further step, and would be higher if that is quicker.", "vibrations": "from the clean face and estimated", "over_its_transition_state_from_the_bound_molecule": {"log10_prefactor_per_second_at_400_C": 13.2, "arrhenius_activation_energy_eV_at_400_C": {"r²SCAN+rVV10": 1.15, "rev-vdW-DF2": 1.05, "optB88-vdW": 1.07, "HSE06-D3(BJ)": 1.15}, "log10_rate_constant_per_second": {"r²SCAN+rVV10": [2.2, 4.6, 6.2], "rev-vdW-DF2": [3.1, 5.4, 6.8], "optB88-vdW": [2.9, 5.2, 6.7], "HSE06-D3(BJ)": [2.1, 4.6, 6.2], "spread": [1.0, 0.8, 0.6]}}, "log10_reverse_rate_constant_per_second": {"r²SCAN+rVV10": [2.3, 4.4, 5.7], "rev-vdW-DF2": [2.4, 4.5, 5.8], "optB88-vdW": [1.9, 4.0, 5.4], "HSE06-D3(BJ)": [1.5, 3.8, 5.2], "spread": [0.9, 0.7, 0.6]}, "log10_rate_of_first_reaching_its_product_per_site_per_second": {"r²SCAN+rVV10": [2.2, 4.0, 4.1], "rev-vdW-DF2": [3.1, 4.1, 4.0], "optB88-vdW": [2.9, 4.1, 4.1], "HSE06-D3(BJ)": [2.1, 4.0, 4.1], "spread": [1.0, 0.1, 0.1]}, "log10_rate_per_site_per_second_if_it_were_the_only_reaction": {"r²SCAN+rVV10": [-0.1, 0.2, 0.3], "rev-vdW-DF2": [0.7, 0.8, -1.2], "optB88-vdW": [1.0, 1.1, 0.2], "HSE06-D3(BJ)": [0.6, 0.8, 0.9], "spread": [1.1, 0.9, 2.1]}}, {"equation": "[C₄H₉S]* + MoO₂Cl₂ → Cl* + [C₄H₉S]MoO₂Cl, where the inhibitor's group is in square brackets", "vibrations": "calculated and estimated", "over_its_transition_state_from_the_bound_molecule": {"log10_prefactor_per_second_at_400_C": 13.2, "arrhenius_activation_energy_eV_at_400_C": {"r²SCAN+rVV10": 1.41, "rev-vdW-DF2": 1.25, "optB88-vdW": 1.29, "HSE06-D3(BJ)": 1.44}, "log10_rate_constant_per_second": {"r²SCAN+rVV10": [-0.3, 2.7, 4.6], "rev-vdW-DF2": [1.2, 3.9, 5.6], "optB88-vdW": [0.8, 3.6, 5.3], "HSE06-D3(BJ)": [-0.7, 2.4, 4.4], "spread": [1.9, 1.5, 1.2]}}, "log10_reverse_rate_constant_per_second": {"r²SCAN+rVV10": [5.8, 7.4, 8.5], "rev-vdW-DF2": [6.4, 7.9, 8.9], "optB88-vdW": [6.2, 7.8, 8.8], "HSE06-D3(BJ)": [6.5, 8.0, 9.0], "spread": [0.7, 0.6, 0.5]}, "desorption_of_its_by_product": {"log10_prefactor_per_second_at_400_C": 20.3, "arrhenius_activation_energy_eV_at_400_C": {"r²SCAN+rVV10": 1.52, "rev-vdW-DF2": 1.15, "optB88-vdW": 1.42, "HSE06-D3(BJ)": 1.63}, "log10_rate_constant_per_second": {"r²SCAN+rVV10": [5.6, 8.9, 10.9], "rev-vdW-DF2": [9.1, 11.6, 13.2], "optB88-vdW": [6.5, 9.6, 11.5], "HSE06-D3(BJ)": [4.6, 8.1, 10.3], "spread": [4.5, 3.5, 2.9]}}, "log10_chance_that_a_colliding_molecule_reacts_before_it_leaves": {"r²SCAN+rVV10": [0.0, 0.0, -0.1], "rev-vdW-DF2": [0.0, -0.2, -0.8], "optB88-vdW": [0.0, 0.0, -0.2], "HSE06-D3(BJ)": [0.0, 0.0, 0.0], "spread": [0.0, 0.2, 0.8]}, "log10_rate_per_site_per_second_if_it_were_the_only_reaction": {"r²SCAN+rVV10": [-0.7, 2.7, 4.0], "rev-vdW-DF2": [1.2, 3.6, 3.3], "optB88-vdW": [0.6, 3.5, 3.9], "HSE06-D3(BJ)": [-2.7, 2.1, 3.9], "spread": [3.9, 1.5, 0.7]}}]}}, "run_times": ["annealing of the layer with the learned potential PET-MAD and D3(BJ) (108 atoms): 335 s on 16 vCPUs (AMD EPYC).", "search for the precursor's poses on the layer with the learned potential PET-MAD and D3(BJ) (113 atoms): 459 s on 16 vCPUs (AMD EPYC).", "search for the precursor's reaction in the layer with the learned potential PET-MAD and D3(BJ), 2 runs (113 atoms): 1,937 to 2,000 s each on 16 vCPUs (AMD EPYC, Intel Xeon).", "r²SCAN+rVV10 relaxation of a molecule in the DFT code, with the learned potential PET-MAD choosing the steps, 2 runs (5 to 18 atoms): 22 to 83 s each on 8 vCPUs (AMD EPYC, Intel Xeon).", "r²SCAN+rVV10 single point of a molecule in the DFT code, with a search for lower electronic states, 2 runs (5 to 18 atoms): 33 to 71 s each on 8 vCPUs (AMD EPYC).", "r²SCAN+rVV10 relaxation, with the learned potential PET-MAD choosing the steps, 8 runs (95 to 113 atoms): 67 to 407 s each on 16 vCPUs (AMD EPYC, Intel Xeon).", "anneals by molecular dynamics, and relaxations with a learned potential, and not DFT, 4 runs (113 atoms): 149 to 166 s each on one shared H100.", "r²SCAN+rVV10 single point, with a search for lower electronic states, 7 runs (95 to 113 atoms): 122 to 480 s each on 16 vCPUs (AMD EPYC, Intel Xeon).", "r²SCAN+rVV10 search for a saddle in the DFT code, with the learned potential PET-MAD choosing the steps, 3 runs (113 atoms): 358 to 2,737 s each on 16 vCPUs (AMD EPYC, Intel Xeon).", "rev-vdW-DF2 single point, with a search for lower electronic states (108 atoms): 157 s on 16 vCPUs (Intel Xeon).", "optB88-vdW single point, with a search for lower electronic states (108 atoms): 113 s on 16 vCPUs (Intel Xeon).", "HSE06-D3(BJ) single point, with a search for lower electronic states (108 atoms): 815 s on 16 vCPUs (Intel Xeon).", "rev-vdW-DF2 single point of a molecule in the DFT code, with a search for lower electronic states, 2 runs (5 to 18 atoms): 16 to 69 s each on 8 vCPUs (AMD EPYC, Intel Xeon).", "optB88-vdW single point of a molecule in the DFT code, with a search for lower electronic states, 2 runs (5 to 18 atoms): 15 to 68 s each on 8 vCPUs (AMD EPYC, Intel Xeon).", "HSE06-D3(BJ) single point of a molecule in the DFT code, with a search for lower electronic states (5 atoms): 23 s on 8 vCPUs (AMD EPYC).", "HSE06-D3(BJ) single point of a molecule in the DFT code, with a search for lower electronic states (18 atoms): 108 s on 16 vCPUs (Intel Xeon).", "rev-vdW-DF2 single points on 6 structures in the DFT code, with a search for lower electronic states (113 atoms): 1,222 s on 16 vCPUs (Intel Xeon).", "optB88-vdW single points on 6 structures in the DFT code, with a search for lower electronic states (113 atoms): 1,417 s on 16 vCPUs (Intel Xeon).", "HSE06-D3(BJ) single points on 6 structures in the DFT code, with a search for lower electronic states (113 atoms): 8,014 s on 16 vCPUs (Intel Xeon).", "r²SCAN+rVV10 force constants by finite differences in the DFT code, 4 runs (108 to 113 atoms): 157 to 1,765 s each on 16 vCPUs (Intel Xeon).", "r²SCAN+rVV10 force constants by finite differences in the DFT code (5 atoms): 143 s on 8 vCPUs (AMD EPYC)."]}